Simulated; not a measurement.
{"formula": "Mg3Ag4Zn2In2", "space_group": "P-3m1", "property": "optical response and colour of a metal", "method": {"name": "r²SCAN", "program": "dft", "known_error": "In our tests on 21 metals, its reflectance near 633 nm missed the measured one by 4 percentage points in the median, but by 19 to 28 in copper, TiN and AuAl₂, and in an earlier test by 38 in VN."}, "notes": ["The spectrum is that of independent particles, without local fields or spin–orbit coupling. The free electrons' damping isn't calculated, but taken as 0.1 eV. The transitions between bands are smeared by 0.1 eV, and their lifetimes, which would smooth peaks and dips, are left out.", "A reflectance is a flat surface's at normal incidence, and the colour is that of its mirror reflection in daylight. They and ε are means over polarisations. The film is free-standing and has that mean ε, and the sunlight is AM1.5G. The sphere is far smaller than the wavelength, and a value for a range is a mean over photon energy. The dip is the lowest clear local minimum from 390 to 750 nm, and its place is only rough.", "r²SCAN puts the filled d bands of Ag too high, so any transitions from them begin too low, in a true metal by some tenths of an eV.", "The lowest plasmon is taken as the first energy at which ε₁ rises through zero with an ε₂ under 2, or under 5 if that zero is sharp. The strongest peak of energy loss can lie far higher. Over 8 eV ε₁ often grazes zero, so the plasmon can be many eV wide, and another zero could have counted. Its energy hasn't been tested against measurement."], "values": {"unscreened_plasma_energy_of_free_electrons_eV": 6.36, "least_unscreened_plasma_energy_over_polarisations_eV": 5.89, "polarisation_of_plasmon_and_onset": "across c", "lowest_plasmon_eV": 10.49, "interband_onset_eV": null, "reflectance_percent": {"450 nm": 76, "550 nm": 71, "633 nm": 69, "650 nm": 68}, "permittivity_at_633_nm": {"ε1": -15, "ε2": 32}, "dip_in_reflectance": {"wavelength_nm": 720, "reflectance_percent": 64}, "interband_ε2": {"0.5 eV": 48, "0.75 eV": 44, "1 eV": 44, "1.25 eV": 40, "1.5 eV": 26, "2 eV": 30, "3 eV": 9.4, "5 eV": 1.8}, "plasmonic_quality_−ε1/ε2_at_633_nm": 0.48, "colour_CIELAB": {"L*": 88, "a*": 0, "b*": -4, "C*": 4}, "sunlight_absorbed_by_an_opaque_piece_percent": 27, "daylight_through_a_10_nm_film_percent": 15, "width_of_hyperbolic_range_eV": 0.0, "absorption_of_a_small_sphere_in_water_um2_per_um3": {"400 to 700 nm": 9.5, "700 to 1350 nm": 3.9}, "mean_interband_ε2_from_800_to_2500_nm": 41}, "structure": {"cell": {"a": 4.619, "c": 11.151}, "sites": [["Mg", "1a", 0, 0, 0], ["Mg", "2c", 0, 0, 0.2656], ["Ag", "2d", "1/3", "2/3", 0.1541], ["Ag", "2d", "1/3", "2/3", 0.6764], ["Zn", "2d", "1/3", "2/3", 0.9119], ["In", "2d", "1/3", "2/3", 0.4245]], "relaxed_in": "r²SCAN", "starting_structure": "a calculated one from the Alexandria database"}, "ground_state": {"method": "r²SCAN", "program": "dft", "energy_above_hull_meV_per_atom": 57, "magnetic_order": "none"}, "notes_on_the_results": {"notes": ["The free electrons' plasma energy is 6.36 eV (6.6 across c and 5.9 along c). The plasmon is given for light polarised across c, where the crystal conducts best. With the transitions between bands, the lowest plasmon lies at 10.49 eV, where that polarisation's ε₁ rises through zero and ε₂, with the free electrons' part, is 1.1.", "For light polarised across c, the ε₂ of the transitions between bands is already over 1 at 0.3 eV, the lowest energy that is looked at, so no onset is given. A clear window, in which it stays under 1 just above the plasmon, is looked for only where the plasmon lies under 5 eV.", "At 633 nm, by axis, ε is −8.8 + 28i across c and −28 + 40i along c. Depending on the polarisation, it reflects 65% across c and 77% along c, a contrast of 12 points.", "The absorption of a small sphere of it in water has no strong, clear peak between 0.5 and 5 eV, but rises to 292 μm² per μm³ by 5 eV. The sphere's plasmon needs ε₁ near −3.5 and a small ε₂."]}, "run_times": {"this_property": ["r²SCAN single point with independent-particle optics (11 atoms, 400 k-points, 141 bands, k·p interpolation between the k-points): 94 s on 4 vCPUs (AMD EPYC)."]}}